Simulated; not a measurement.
{"material": "amorphous La₇₁Si₂₉ oxide", "family": "amorphous high-κ oxides", "design": {"base": "La", "second": "Si", "second_percent": 29, "third": null, "third_percent": 0, "fourth": null, "fourth_percent": 0, "nitrogen": 0}, "nominal_atomic_percent": {"La": 26.84, "O": 62.19, "Si": 10.96}, "method": "The learned potential PET-MAD-S 1.6 cooled 6 melts of about 100 atoms (starting temperature 3700 to 4100 K) at 81 to 91 K/ps, with its pressure corrected to DFT's, to 45% of their starting temperature, and then to 300 K in a few ps. r²SCAN+rVV10 then relaxed each glass's atoms and volume at 0 K. Springs kept the hot anions from pairing. So fast a quench leaves more disorder than a real glass has, and the composition may really crystallise or unmix. VASP then calculated the cells in r²SCAN+rVV10 at one k-point, without spin. A cell counts as relaxed if no force is over 0.15 eV/Å. A learned potential proposes how the ions follow a strain or a field, and directions in which it slides are pinned. That can leave one cell's modulus a fifth too high. The moduli are Voigt's averages, an upper bound. Neighbours are counted within 1.32 times the cation's usual distance to its three nearest anions, and their means are over the cations. The mean bond length averages each kind of bond's median. The formation energy is from the elements' crystals and molecules, whose runs had their own cutoff and k-meshes, with no correction. The electrons' responses are plain r²SCAN's. The spectrum is of independent electrons on a finer mesh, with the empty bands raised by HSE06's shift. Tauc's line is fitted where α is 30,000 to 200,000 per cm, and no gap is given where it ends well below the cells' lowest transitions. The index is at 633 nm, from ε∞ in a finite field, with that spectrum's dispersion.", "check_against_measurements": {"summary": "Against measurements on dense films and bulk glasses of oxides and oxynitrides, this method's mean error, and its root-mean-square error in a change, were: density 1% low and 5% (45 cases); Young's modulus 18% low and 21% (29 cases); index 1% high and 3% (34 cases); dielectric constant κ 3% low and 37% (76 cases); Tauc gap 13% low and 23% (31 cases, and 1 with no value). Over amorphous materials of all sorts, they were 1% high and 2% for 50 bond lengths, and 1% high and 13% for 53 coordination numbers. No formation energy or thermal conductivity was compared.", "properties": {"density": {"bar": "met", "least_change_taken_as_resolved": "12%"}, "Young's modulus": {"bar": "missed, with an error in a change of 21% (23% among films), against a bar of 11% and 64% for predicting no change", "least_change_taken_as_resolved": "26%"}, "refractive index": {"bar": "missed, with an error in a change of 4.1% among films, against a bar of 3.5% and 19% for predicting no change", "least_change_taken_as_resolved": "7%"}, "dielectric constant κ": {"bar": "missed, with an error in a change of 37% (45% among films), against a bar of 15% and 90% for predicting no change", "least_change_taken_as_resolved": "57%"}, "Tauc gap": {"bar": "missed, with an error in a change of 23%, against a bar of 9% and 39% for predicting no change", "least_change_taken_as_resolved": "26%"}, "mean bond length": {"bar": "missed, with an error in a change of 2.7% among films, against a bar of 2% and 22% for predicting no change", "least_change_taken_as_resolved": "4%"}, "mean coordination number": {"bar": "missed, with an error in a change of 13% (15% among films), against a bar of 10% and 69% for predicting no change", "least_change_taken_as_resolved": "17%"}}}, "known_limit": "In the comparison with measurements, five of nine films with much La or Zr had a calculated κ of 1.6 to 1.8 times the measured one, though two of LaLuO₃ had a third too little. So a rise in κ that comes from adding either may not be real.", "density_g_per_cm3": {"mean": 5.448, "standard_error": 0.018, "cells": 6}, "youngs_modulus_gpa": {"mean": 78.961, "standard_error": 3.512, "cells": 6}, "refractive_index": {"mean": 1.934, "standard_error": 0.004, "cells": 4}, "static_dielectric_constant": {"mean": 19.002, "standard_error": 0.561, "cells": 4}, "tauc_gap_ev": {"mean": 5.475, "standard_error": 0.096, "cells": 4}, "mean_coordination": {"mean": 6.154, "standard_error": 0.043, "cells": 6}, "mean_bond_length_angstrom": {"mean": 2.339, "standard_error": 0.004, "cells": 6}, "formation_energy_ev_per_atom": {"mean": -3.567, "standard_error": 0.006, "cells": 6}, "reuss_lower_bound_on_youngs_modulus_gpa": 69.931, "neighbours": {"La": {"O": {"number": 7.031, "median_distance_angstrom": 2.503}}, "O": {"La": {"number": 3.037, "median_distance_angstrom": 2.503}, "Si": {"number": 0.704, "median_distance_angstrom": 1.633}}, "Si": {"O": {"number": 4.0, "median_distance_angstrom": 1.633}}}, "spectrum": {"note": "Near and below the gap it includes the defect states that so fast a quench leaves.", "photon_energy_ev": [4.5, 5.0, 5.5, 6.0, 6.5, 7.0, 7.5, 8.0, 8.5], "epsilon_2": [0.0, 0.013, 0.062, 0.332, 1.147, 2.543, 3.374, 3.487, 3.523]}, "notes_on_the_results": {"remarks": ["HSE06's highest filled and lowest empty levels at Γ, which may be a defect's, lie 5.16, 4.85, 4.96, 4.73 eV apart in the cells. It puts the six levels on each side of the gap 1.16 eV further apart, on average, than r²SCAN does.", "Tauc's line is fitted to the cells' mean r²SCAN spectrum of independent electrons, raised by that much, where α is 30,000 to 200,000 cm⁻¹. α first reaches 10,000 cm⁻¹ at 5.65 eV and 100,000 cm⁻¹ at 6.35 eV.", "The cells' own indices are 1.925, 1.932, 1.933, 1.945, and those cells' mean density is 5.449 g/cm³."]}, "run_times": ["melt and quench on the learned potential PET-MAD-S 1.6 (with VASP's single points, to correct its pressure), 6 runs (98 to 103 atoms): 5,985 to 9,061 s each on 4 vCPUs (AMD EPYC, Intel Xeon).", "r²SCAN+rVV10 relaxation in VASP, 6 runs (98 to 103 atoms): 505 to 1,500 s each on 16 vCPUs (AMD EPYC, Intel Xeon).", "r²SCAN response to a field in VASP, 4 runs (98 to 103 atoms): 2,466 to 3,856 s each on 16 vCPUs (AMD EPYC, Intel Xeon).", "r²SCAN+rVV10 force constants in VASP, 4 runs (98 to 103 atoms): 580 to 3,560 s each on 16 vCPUs (AMD EPYC, Intel Xeon).", "r²SCAN+rVV10 elastic constants in VASP, 6 runs (98 to 103 atoms): 1,673 to 3,250 s each on 16 vCPUs (AMD EPYC, Intel Xeon).", "HSE06 levels in VASP, 4 runs (98 to 103 atoms): 325 to 555 s each on 16 vCPUs (AMD EPYC, Intel Xeon).", "r²SCAN optical spectrum in VASP, 4 runs (98 to 103 atoms): 952 to 1,930 s each on 16 vCPUs (AMD EPYC)."]}